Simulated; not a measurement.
{"material": "amorphous Ga₀.₆Y₀.₄O₁.₅ on GaN", "family": "amorphous insulators on GaN and silicon carbide", "design": {"channel": "GaN", "host": "Ga", "guest": "Y", "share": 0.4, "nitrogen": 0}, "what": "one periodic stack of amorphous Ga₀.₆Y₀.₄O₁.₅ and GaN(0001), with two interfaces", "formula": "Ga149Y19H18N120O81", "method": "Quenched from the melt with the learned potential PET-MAD, and partly relaxed in r²SCAN with the channel's inner planes held. The barriers use this stack's line-up, HSE06 edges for the channel, and dielectric-dependent PBE0 edges for the vibrating glass. The channel is two mirrored halves, whose backs are capped with hydrogen and face each other across a gap.", "check_against_measurements": {"summary": "Barriers for holes were compared with 18 photoemission values from three groups, mostly of simple oxides on GaN. A change of insulator within one group's values was 0.63 eV off, against 1.03 eV for predicting no change, but among the metal oxides alone it was hardly better than predicting no change. Barriers for electrons failed the same check (1.6 eV off, no better than no change), and oxynitrides, the interface's own dipole and the other properties are unchecked.", "properties": {"barrier for holes": {"bar": "missed, with an error in a change of 0.63 eV, where 0.5 was allowed and predicting no change gives 1.03", "least_change_taken_as_resolved": "0.65 eV"}}, "failed": {"barrier for electrons": "an error in a change of 1.63 eV, against a bar of 0.50 and 1.60 for predicting no change"}}, "known_limit": "Against 12 measured cases on GaN and SiC, ten of this method's conduction edges were within about 0.8 eV, as often high as low. MgO's was about 3 eV too low, and that of an oxide of Al and Ti 1.5 eV too high. So a change in the barrier for electrons between insulators was no better than predicting none.", "caveats": ["By our own rule, a cell is partly crystallised if its cations' strongest Bragg peak is over half a perfect crystal's. Glassy ones have 0.15 to 0.4 of it, and some lie between.", "The hybrid's gaps of these glasses can miss those of real films by about 2 eV either way. Silica's is 9.9 eV against a measured 8.9 (Afanas'ev and Stesmans, 2000), and MgO's barriers on GaN are 2.3 eV for holes and 0.1 for electrons, against a measured 1.2 and 2.8 (Supardan and colleagues, 2019)."], "against_photoemission": "This very pair wasn't compared. In the check's Ga₂O₃ on GaN, the insulator's conduction edge over the channel's valence edge is 0.38 eV below one group's measured value, and the barrier for holes is within 0.1 eV of one group's measured value. This design may miss by another amount.", "quench_ps": 13.8, "partly_crystallised": false, "strongest_bragg_peak_of_the_cations": 0.196, "barriers_ev": {"electrons": 0.972, "holes": 1.184}, "r2scan_gap_at_one_k_point_ev": 2.365, "largest_force_left_ev_angstrom": 0.13, "structure_from_learned_potential": {"lattice_angstrom": [[9.567, 5.524, 0.0], [-9.567, 5.524, 0.0], [0.0, 0.0, 46.874]], "sites_fractional": [["Ga", 0.9991, 0.4987, 0.597], ["Ga", 0.1694, 0.8347, 0.598], ["Ga", 0.0036, 0.0033, 0.5997], ["Ga", 0.1686, 0.3333, 0.5969], ["Ga", 0.3297, 0.6598, 0.5973], ["Ga", 0.3374, 0.1722, 0.5988], ["Ga", 0.5061, 0.5058, 0.6002], ["Ga", 0.6666, 0.833, 0.5973], ["Ga", 0.5038, 0.0022, 0.5961], ["Ga", 0.6668, 0.3362, 0.5965], ["Ga", 0.8373, 0.6703, 0.6025], ["Ga", 0.8334, 0.1692, 0.5982], ["N", 0.1653, 0.6656, 0.5843], ["N", 0.3367, 0.0045, 0.5847], ["N", 0.1699, 0.167, 0.5845], ["N", 0.3376, 0.4991, 0.5843], ["N", 0.497, 0.8305, 0.5845], ["N", 0.5015, 0.338, 0.5847], ["N", 0.6729, 0.6689, 0.5856], ["N", 0.8353, 0.0033, 0.5856], ["N", 0.6702, 0.1699, 0.5838], ["N", 0.8346, 0.5048, 0.5855], ["N", 0.0003, 0.8343, 0.5861], ["N", 0.9995, 0.3318, 0.5843], ["Ga", 0.1666, 0.6667, 0.5429], ["Ga", 0.3334, 0.0009, 0.5431], ["Ga", 0.1671, 0.1662, 0.5432], ["Ga", 0.3346, 0.4998, 0.543], ["Ga", 0.4994, 0.8325, 0.5429], ["Ga", 0.4994, 0.3341, 0.5432], ["Ga", 0.6678, 0.6662, 0.5438], ["Ga", 0.8342, 0.0007, 0.5435], ["Ga", 0.6676, 0.1673, 0.5424], ["Ga", 0.8337, 0.5018, 0.5435], ["Ga", 0.9991, 0.8329, 0.5441], ["Ga", 0.9998, 0.3328, 0.5428], ["N", 0.0, 0.5, 0.5295], ["N", 0.1667, 0.8333, 0.5295], ["N", 0.0, 0.0, 0.5295], ["N", 0.1667, 0.3333, 0.5295], ["N", 0.3333, 0.6667, 0.5295], ["N", 0.3333, 0.1667, 0.5295], ["N", 0.5, 0.5, 0.5295], ["N", 0.6667, 0.8333, 0.5295], ["N", 0.5, 0.0, 0.5295], ["N", 0.6667, 0.3333, 0.5295], ["N", 0.8333, 0.6667, 0.5295], ["N", 0.8333, 0.1667, 0.5295], ["Ga", 0.0, 0.5, 0.4878], ["Ga", 0.1667, 0.8333, 0.4878], ["Ga", 0.0, 0.0, 0.4878], ["Ga", 0.1667, 0.3333, 0.4878], ["Ga", 0.3333, 0.6667, 0.4878], ["Ga", 0.3333, 0.1667, 0.4878], ["Ga", 0.5, 0.5, 0.4878], ["Ga", 0.6667, 0.8333, 0.4878], ["Ga", 0.5, 0.0, 0.4878], ["Ga", 0.6667, 0.3333, 0.4878], ["Ga", 0.8333, 0.6667, 0.4878], ["Ga", 0.8333, 0.1667, 0.4878], ["N", 0.1667, 0.6667, 0.4741], ["N", 0.3333, 1.0, 0.4741], ["N", 0.1667, 0.1667, 0.4741], ["N", 0.3333, 0.5, 0.4741], ["N", 0.5, 0.8333, 0.4741], ["N", 0.5, 0.3333, 0.4741], ["N", 0.6667, 0.6667, 0.4741], ["N", 0.8333, 1.0, 0.4741], ["N", 0.6667, 0.1667, 0.4741], ["N", 0.8333, 0.5, 0.4741], ["N", 0.0, 0.8333, 0.4741], ["N", 1.0, 0.3333, 0.4741], ["Ga", 0.1667, 0.6667, 0.4323], ["Ga", 0.3333, 1.0, 0.4323], ["Ga", 0.1667, 0.1667, 0.4323], ["Ga", 0.3333, 0.5, 0.4323], ["Ga", 0.5, 0.8333, 0.4323], ["Ga", 0.5, 0.3333, 0.4323], ["Ga", 0.6667, 0.6667, 0.4323], ["Ga", 0.8333, 1.0, 0.4323], ["Ga", 0.6667, 0.1667, 0.4323], ["Ga", 0.8333, 0.5, 0.4323], ["Ga", 0.0, 0.8333, 0.4323], ["Ga", 1.0, 0.3333, 0.4323], ["N", 0.0, 0.5, 0.4187], ["N", 0.1667, 0.8333, 0.4187], ["N", 0.0, 0.0, 0.4187], ["N", 0.1667, 0.3333, 0.4187], ["N", 0.3333, 0.6667, 0.4187], ["N", 0.3333, 0.1667, 0.4187], ["N", 0.5, 0.5, 0.4187], ["N", 0.6667, 0.8333, 0.4187], ["N", 0.5, 0.0, 0.4187], ["N", 0.6667, 0.3333, 0.4187], ["N", 0.8333, 0.6667, 0.4187], ["N", 0.8333, 0.1667, 0.4187], ["Ga", 0.0, 0.5, 0.3769], ["Ga", 0.1667, 0.8333, 0.3769], ["Ga", 0.0, 0.0, 0.3769], ["Ga", 0.1667, 0.3333, 0.3769], ["Ga", 0.3333, 0.6667, 0.3769], ["Ga", 0.3333, 0.1667, 0.3769], ["Ga", 0.5, 0.5, 0.3769], ["Ga", 0.6667, 0.8333, 0.3769], ["Ga", 0.5, 0.0, 0.3769], ["Ga", 0.6667, 0.3333, 0.3769], ["Ga", 0.8333, 0.6667, 0.3769], ["Ga", 0.8333, 0.1667, 0.3769], ["N", 0.1667, 0.6667, 0.3633], ["N", 0.3333, 1.0, 0.3633], ["N", 0.1667, 0.1667, 0.3633], ["N", 0.3333, 0.5, 0.3633], ["N", 0.5, 0.8333, 0.3633], ["N", 0.5, 0.3333, 0.3633], ["N", 0.6667, 0.6667, 0.3633], ["N", 0.8333, 1.0, 0.3633], ["N", 0.6667, 0.1667, 0.3633], ["N", 0.8333, 0.5, 0.3633], ["N", 0.0, 0.8333, 0.3633], ["N", 1.0, 0.3333, 0.3633], ["H", 0.3333, 1.0, 0.3415], ["H", 0.1667, 0.1667, 0.3415], ["H", 0.3333, 0.5, 0.3415], ["H", 0.5, 0.8333, 0.3415], ["H", 0.6667, 0.6667, 0.3415], ["H", 0.6667, 0.1667, 0.3415], ["H", 0.8333, 0.5, 0.3415], ["H", 0.0, 0.8333, 0.3415], ["H", 1.0, 0.3333, 0.3415], ["Ga", 0.9929, 0.4912, 0.0008], ["Ga", 0.1625, 0.8264, 0.998], ["Ga", 0.9962, 0.993, 0.0007], ["Ga", 0.1637, 0.3345, 0.9998], ["Ga", 0.3356, 0.6692, 0.9977], ["Ga", 0.3323, 0.1607, 0.998], ["Ga", 0.494, 0.495, 0.9998], ["Ga", 0.6663, 0.832, 0.0008], ["Ga", 0.5012, 0.0017, 0.0013], ["Ga", 0.6633, 0.3313, 0.001], ["Ga", 0.8305, 0.66, 0.0017], ["Ga", 0.8346, 0.1653, 0.0018], ["N", 0.1647, 0.6615, 0.0122], ["N", 0.3286, 0.9941, 0.0128], ["N", 0.1656, 0.1644, 0.0118], ["N", 0.3306, 0.5011, 0.0131], ["N", 0.5004, 0.8334, 0.0134], ["N", 0.4944, 0.3281, 0.0137], ["N", 0.6625, 0.6625, 0.0134], ["N", 0.8323, 0.9968, 0.0143], ["N", 0.6674, 0.1667, 0.0146], ["N", 0.8291, 0.4952, 0.0149], ["N", 0.9995, 0.8288, 0.014], ["N", 0.9993, 0.3305, 0.0151], ["Ga", 0.167, 0.6663, 0.0545], ["Ga", 0.3322, 0.9993, 0.0548], ["Ga", 0.1672, 0.1668, 0.0546], ["Ga", 0.333, 0.5007, 0.0549], ["Ga", 0.4997, 0.8329, 0.0552], ["Ga", 0.499, 0.3325, 0.0552], ["Ga", 0.6658, 0.6658, 0.0553], ["Ga", 0.8333, 0.9996, 0.0558], ["Ga", 0.6669, 0.167, 0.0558], ["Ga", 0.8329, 0.4992, 0.056], ["Ga", 0.0008, 0.8329, 0.0554], ["Ga", 0.0004, 0.3333, 0.056], ["N", 0.0, 0.5, 0.0691], ["N", 0.1667, 0.8333, 0.0691], ["N", 0.0, 0.0, 0.0691], ["N", 0.1667, 0.3333, 0.0691], ["N", 0.3333, 0.6667, 0.0691], ["N", 0.3333, 0.1667, 0.0691], ["N", 0.5, 0.5, 0.0691], ["N", 0.6667, 0.8333, 0.0691], ["N", 0.5, 0.0, 0.0691], ["N", 0.6667, 0.3333, 0.0691], ["N", 0.8333, 0.6667, 0.0691], ["N", 0.8333, 0.1667, 0.0691], ["Ga", 0.0, 0.5, 0.1108], ["Ga", 0.1667, 0.8333, 0.1108], ["Ga", 0.0, 0.0, 0.1108], ["Ga", 0.1667, 0.3333, 0.1108], ["Ga", 0.3333, 0.6667, 0.1108], ["Ga", 0.3333, 0.1667, 0.1108], ["Ga", 0.5, 0.5, 0.1108], ["Ga", 0.6667, 0.8333, 0.1108], ["Ga", 0.5, 0.0, 0.1108], ["Ga", 0.6667, 0.3333, 0.1108], ["Ga", 0.8333, 0.6667, 0.1108], ["Ga", 0.8333, 0.1667, 0.1108], ["N", 0.1667, 0.6667, 0.1245], ["N", 0.3333, 1.0, 0.1245], ["N", 0.1667, 0.1667, 0.1245], ["N", 0.3333, 0.5, 0.1245], ["N", 0.5, 0.8333, 0.1245], ["N", 0.5, 0.3333, 0.1245], ["N", 0.6667, 0.6667, 0.1245], ["N", 0.8333, 1.0, 0.1245], ["N", 0.6667, 0.1667, 0.1245], ["N", 0.8333, 0.5, 0.1245], ["N", 0.0, 0.8333, 0.1245], ["N", 1.0, 0.3333, 0.1245], ["Ga", 0.1667, 0.6667, 0.1662], ["Ga", 0.3333, 1.0, 0.1662], ["Ga", 0.1667, 0.1667, 0.1662], ["Ga", 0.3333, 0.5, 0.1662], ["Ga", 0.5, 0.8333, 0.1662], ["Ga", 0.5, 0.3333, 0.1662], ["Ga", 0.6667, 0.6667, 0.1662], ["Ga", 0.8333, 1.0, 0.1662], ["Ga", 0.6667, 0.1667, 0.1662], ["Ga", 0.8333, 0.5, 0.1662], ["Ga", 0.0, 0.8333, 0.1662], ["Ga", 1.0, 0.3333, 0.1662], ["N", 0.0, 0.5, 0.1799], ["N", 0.1667, 0.8333, 0.1799], ["N", 0.0, 0.0, 0.1799], ["N", 0.1667, 0.3333, 0.1799], ["N", 0.3333, 0.6667, 0.1799], ["N", 0.3333, 0.1667, 0.1799], ["N", 0.5, 0.5, 0.1799], ["N", 0.6667, 0.8333, 0.1799], ["N", 0.5, 0.0, 0.1799], ["N", 0.6667, 0.3333, 0.1799], ["N", 0.8333, 0.6667, 0.1799], ["N", 0.8333, 0.1667, 0.1799], ["Ga", 0.0, 0.5, 0.2216], ["Ga", 0.1667, 0.8333, 0.2216], ["Ga", 0.0, 0.0, 0.2216], ["Ga", 0.1667, 0.3333, 0.2216], ["Ga", 0.3333, 0.6667, 0.2216], ["Ga", 0.3333, 0.1667, 0.2216], ["Ga", 0.5, 0.5, 0.2216], ["Ga", 0.6667, 0.8333, 0.2216], ["Ga", 0.5, 0.0, 0.2216], ["Ga", 0.6667, 0.3333, 0.2216], ["Ga", 0.8333, 0.6667, 0.2216], ["Ga", 0.8333, 0.1667, 0.2216], ["N", 0.1667, 0.6667, 0.2353], ["N", 0.3333, 1.0, 0.2353], ["N", 0.1667, 0.1667, 0.2353], ["N", 0.3333, 0.5, 0.2353], ["N", 0.5, 0.8333, 0.2353], ["N", 0.5, 0.3333, 0.2353], ["N", 0.6667, 0.6667, 0.2353], ["N", 0.8333, 1.0, 0.2353], ["N", 0.6667, 0.1667, 0.2353], ["N", 0.8333, 0.5, 0.2353], ["N", 0.0, 0.8333, 0.2353], ["N", 1.0, 0.3333, 0.2353], ["H", 0.3333, 1.0, 0.257], ["H", 0.1667, 0.1667, 0.257], ["H", 0.3333, 0.5, 0.257], ["H", 0.5, 0.8333, 0.257], ["H", 0.6667, 0.6667, 0.257], ["H", 0.6667, 0.1667, 0.257], ["H", 0.8333, 0.5, 0.257], ["H", 0.0, 0.8333, 0.257], ["H", 1.0, 0.3333, 0.257], ["O", 0.1839, 0.1721, 0.6895], ["O", 0.8955, 0.7789, 0.7906], ["O", 0.3476, 0.8398, 0.7849], ["O", 0.3678, 0.6914, 0.9583], ["Ga", 0.4925, 0.3334, 0.9436], ["O", 0.8172, 0.1717, 0.6419], ["O", 0.7351, 0.8009, 0.7363], ["O", 0.28, 0.4989, 0.8798], ["O", 0.9992, 0.0129, 0.7387], ["O", 0.9501, 0.4618, 0.9627], ["O", 0.3122, 0.1527, 0.7938], ["Y", 0.9798, 0.1274, 0.8651], ["Ga", 0.9671, 0.3284, 0.9387], ["O", 0.3244, 0.3042, 0.9132], ["Ga", 0.425, 0.4925, 0.734], ["O", 0.6461, 0.2276, 0.6858], ["Ga", 0.3026, 0.2755, 0.8211], ["Y", 0.6557, 0.6936, 0.6718], ["O", 0.3264, 0.8679, 0.7277], ["Ga", 0.4224, 0.2585, 0.8878], ["O", 0.162, 0.3371, 0.6358], ["Ga", 0.6818, 0.9842, 0.6573], ["O", 0.4545, 0.6402, 0.7582], ["O", 0.5682, 0.6884, 0.8553], ["Ga", 0.0912, 0.4369, 0.8839], ["O", 0.1339, 0.3947, 0.6853], ["O", 0.8013, 0.1814, 0.7972], ["O", 0.319, 0.6481, 0.8201], ["O", 0.5834, 0.3939, 0.9076], ["O", 0.236, 0.3614, 0.7389], ["O", 0.5246, 0.4035, 0.7437], ["O", 0.7168, 0.2974, 0.852], ["O", 0.026, 0.0281, 0.6382], ["O", 0.439, 0.3029, 0.8493], ["O", 0.9808, 0.9712, 0.961], ["O", 0.8448, 0.7491, 0.9101], ["O", 0.6584, 0.8346, 0.6361], ["Ga", 0.5339, 0.8018, 0.9368], ["Y", 0.0935, 0.9544, 0.8096], ["Y", 0.9943, 0.6368, 0.9343], ["O", 0.0144, 0.5553, 0.8676], ["Y", 0.0435, 0.4257, 0.7285], ["O", 0.1222, 0.8098, 0.8971], ["O", 0.7629, 0.028, 0.8534], ["Ga", 0.3681, 0.8476, 0.824], ["O", 0.7711, 0.2353, 0.9134], ["O", 0.7142, 0.5573, 0.8462], ["O", 0.3759, 0.0262, 0.6801], ["Ga", 0.6232, 0.3763, 0.835], ["Y", 0.3107, 0.4992, 0.929], ["O", 0.048, 0.8076, 0.6946], ["O", 0.4263, 0.0994, 0.8948], ["O", 0.1403, 0.3355, 0.9604], ["O", 0.6589, 0.3217, 0.636], ["Y", 0.6991, 0.4062, 0.7174], ["Ga", 0.1562, 0.7354, 0.8647], ["Ga", 0.3264, 0.9603, 0.7621], ["Ga", 0.3186, 0.5489, 0.7876], ["Ga", 0.8297, 0.8099, 0.9472], ["Ga", 0.6122, 0.8191, 0.7606], ["Ga", 0.9112, 0.6434, 0.6756], ["O", 0.8362, 0.6604, 0.9624], ["O", 0.8147, 0.355, 0.7464], ["O", 0.3412, 0.7851, 0.865], ["Ga", 0.1424, 0.5118, 0.6573], ["O", 0.8888, 0.4679, 0.6867], ["O", 0.3587, 0.1901, 0.6393], ["O", 0.8332, 0.1746, 0.9626], ["Ga", 0.5055, 0.1605, 0.6546], ["O", 0.8138, 0.9662, 0.6831], ["O", 0.4622, 0.4635, 0.9613], ["O", 0.3027, 0.6339, 0.6365], ["O", 0.6582, 0.8615, 0.7985], ["Ga", 0.993, 0.863, 0.8856], ["Ga", 0.4669, 0.2712, 0.7726], ["Ga", 0.7828, 0.3234, 0.7848], ["O", 0.4705, 0.132, 0.7504], ["O", 0.1292, 0.1495, 0.8325], ["Ga", 0.6903, 0.0272, 0.8171], ["O", 0.3332, 0.1522, 0.9572], ["Y", 0.5352, 0.0364, 0.7153], ["O", 0.5161, 0.5209, 0.6394], ["O", 0.9365, 0.8732, 0.8493], ["O", 0.19, 0.8438, 0.6366], ["O", 0.4681, 0.5375, 0.6963], ["Y", 0.1687, 0.9914, 0.6645], ["O", 0.1025, 0.5179, 0.9196], ["O", 0.6848, 0.8354, 0.9602], ["O", 0.8366, 0.6755, 0.6431], ["O", 0.0204, 0.6314, 0.7406], ["O", 0.5268, 0.0094, 0.8322], ["O", 0.6665, 0.9887, 0.7419], ["Y", 0.353, 0.8231, 0.6611], ["Y", 0.1329, 0.1547, 0.9358], ["Y", 0.1017, 0.6641, 0.7864], ["O", 0.6355, 0.3108, 0.9616], ["Y", 0.622, 0.09, 0.8785], ["O", 0.0029, 0.3273, 0.8524], ["Ga", 0.8084, 0.3381, 0.6569], ["O", 0.1843, 0.6516, 0.6866], ["O", 0.0608, 0.0376, 0.8977], ["Ga", 0.6764, 0.1749, 0.9468], ["Y", 0.9241, 0.7883, 0.7439], ["O", 0.5172, 0.0202, 0.9621], ["O", 0.1581, 0.5177, 0.7693], ["O", 0.1394, 0.886, 0.7675], ["O", 0.981, 0.4698, 0.6366], ["Ga", 0.1549, 0.7464, 0.7151], ["Ga", 0.9015, 0.4092, 0.842], ["Y", 0.3441, 0.9504, 0.93], ["Y", 0.9983, 0.1734, 0.6674], ["O", 0.5461, 0.8908, 0.6844], ["Ga", 0.3897, 0.6467, 0.8571], ["O", 0.1595, 0.8107, 0.9582], ["O", 0.6233, 0.3382, 0.7962], ["Y", 0.6406, 0.5971, 0.8888], ["O", 0.1711, 0.8167, 0.8287], ["O", 0.5225, 0.9258, 0.9131], ["O", 0.7703, 0.6191, 0.7013], ["O", 0.5279, 0.0159, 0.6357], ["O", 0.381, 0.4339, 0.8005], ["O", 0.952, 0.1967, 0.7167], ["Ga", 0.1208, 0.1878, 0.7258], ["O", 0.915, 0.4802, 0.806], ["Ga", 0.824, 0.997, 0.7236], ["Y", 0.3358, 0.3777, 0.665], ["Y", 0.741, 0.7443, 0.8242], ["O", 0.0392, 0.2655, 0.9079], ["O", 0.5221, 0.6578, 0.9153]]}, "structure_after_r2scan": {"lattice_angstrom": [[9.567, 5.524, 0.0], [-9.567, 5.524, 0.0], [0.0, 0.0, 46.874]], "sites_fractional": [["Ga", 0.9981, 0.4987, 0.5971], ["Ga", 0.1687, 0.8349, 0.5983], ["Ga", 0.0026, 0.0035, 0.5997], ["Ga", 0.1674, 0.3332, 0.5969], ["Ga", 0.3292, 0.6605, 0.5978], ["Ga", 0.3365, 0.1724, 0.5988], ["Ga", 0.5048, 0.506, 0.6005], ["Ga", 0.6657, 0.8328, 0.5976], ["Ga", 0.5027, 0.0021, 0.5965], ["Ga", 0.6657, 0.3363, 0.5965], ["Ga", 0.8362, 0.6703, 0.6025], ["Ga", 0.8322, 0.1694, 0.5985], ["N", 0.1647, 0.6657, 0.5845], ["N", 0.3361, 0.0048, 0.5848], ["N", 0.1692, 0.1672, 0.5845], ["N", 0.3365, 0.4998, 0.5844], ["N", 0.4963, 0.8308, 0.5847], ["N", 0.5007, 0.3384, 0.5847], ["N", 0.6719, 0.6691, 0.5857], ["N", 0.8342, 0.0035, 0.5857], ["N", 0.6692, 0.1698, 0.5839], ["N", 0.8337, 0.5047, 0.5855], ["N", 0.9998, 0.8345, 0.5861], ["N", 0.9983, 0.3318, 0.5843], ["Ga", 0.1667, 0.6669, 0.543], ["Ga", 0.3334, 0.001, 0.5432], ["Ga", 0.1671, 0.1664, 0.5432], ["Ga", 0.3345, 0.5001, 0.5432], ["Ga", 0.4992, 0.8325, 0.5431], ["Ga", 0.4993, 0.3343, 0.5433], ["Ga", 0.6677, 0.6662, 0.5439], ["Ga", 0.8341, 0.0009, 0.5436], ["Ga", 0.6675, 0.1672, 0.5426], ["Ga", 0.8336, 0.5019, 0.5435], ["Ga", 0.9991, 0.8329, 0.5441], ["Ga", 0.9996, 0.3328, 0.5428], ["N", 0.0, 0.5, 0.5295], ["N", 0.1667, 0.8333, 0.5295], ["N", 0.0, 0.0, 0.5295], ["N", 0.1667, 0.3333, 0.5295], ["N", 0.3333, 0.6667, 0.5295], ["N", 0.3333, 0.1667, 0.5295], ["N", 0.5, 0.5, 0.5295], ["N", 0.6667, 0.8333, 0.5295], ["N", 0.5, 0.0, 0.5295], ["N", 0.6667, 0.3333, 0.5295], ["N", 0.8333, 0.6667, 0.5295], ["N", 0.8333, 0.1667, 0.5295], ["Ga", 0.0, 0.5, 0.4878], ["Ga", 0.1667, 0.8333, 0.4878], ["Ga", 0.0, 0.0, 0.4878], ["Ga", 0.1667, 0.3333, 0.4878], ["Ga", 0.3333, 0.6667, 0.4878], ["Ga", 0.3333, 0.1667, 0.4878], ["Ga", 0.5, 0.5, 0.4878], ["Ga", 0.6667, 0.8333, 0.4878], ["Ga", 0.5, 0.0, 0.4878], ["Ga", 0.6667, 0.3333, 0.4878], ["Ga", 0.8333, 0.6667, 0.4878], ["Ga", 0.8333, 0.1667, 0.4878], ["N", 0.1667, 0.6667, 0.4741], ["N", 0.3333, 1.0, 0.4741], ["N", 0.1667, 0.1667, 0.4741], ["N", 0.3333, 0.5, 0.4741], ["N", 0.5, 0.8333, 0.4741], ["N", 0.5, 0.3333, 0.4741], ["N", 0.6667, 0.6667, 0.4741], ["N", 0.8333, 1.0, 0.4741], ["N", 0.6667, 0.1667, 0.4741], ["N", 0.8333, 0.5, 0.4741], ["N", 0.0, 0.8333, 0.4741], ["N", 1.0, 0.3333, 0.4741], ["Ga", 0.1667, 0.6667, 0.4323], ["Ga", 0.3333, 1.0, 0.4323], ["Ga", 0.1667, 0.1667, 0.4323], ["Ga", 0.3333, 0.5, 0.4323], ["Ga", 0.5, 0.8333, 0.4323], ["Ga", 0.5, 0.3333, 0.4323], ["Ga", 0.6667, 0.6667, 0.4323], ["Ga", 0.8333, 1.0, 0.4323], ["Ga", 0.6667, 0.1667, 0.4323], ["Ga", 0.8333, 0.5, 0.4323], ["Ga", 0.0, 0.8333, 0.4323], ["Ga", 1.0, 0.3333, 0.4323], ["N", 0.0, 0.5, 0.4187], ["N", 0.1667, 0.8333, 0.4187], ["N", 0.0, 0.0, 0.4187], ["N", 0.1667, 0.3333, 0.4187], ["N", 0.3333, 0.6667, 0.4187], ["N", 0.3333, 0.1667, 0.4187], ["N", 0.5, 0.5, 0.4187], ["N", 0.6667, 0.8333, 0.4187], ["N", 0.5, 0.0, 0.4187], ["N", 0.6667, 0.3333, 0.4187], ["N", 0.8333, 0.6667, 0.4187], ["N", 0.8333, 0.1667, 0.4187], ["Ga", 0.0, 0.5, 0.3769], ["Ga", 0.1667, 0.8333, 0.3769], ["Ga", 0.0, 0.0, 0.3769], ["Ga", 0.1667, 0.3333, 0.3769], ["Ga", 0.3333, 0.6667, 0.3769], ["Ga", 0.3333, 0.1667, 0.3769], ["Ga", 0.5, 0.5, 0.3769], ["Ga", 0.6667, 0.8333, 0.3769], ["Ga", 0.5, 0.0, 0.3769], ["Ga", 0.6667, 0.3333, 0.3769], ["Ga", 0.8333, 0.6667, 0.3769], ["Ga", 0.8333, 0.1667, 0.3769], ["N", 0.1667, 0.6667, 0.3633], ["N", 0.3333, 1.0, 0.3633], ["N", 0.1667, 0.1667, 0.3633], ["N", 0.3333, 0.5, 0.3633], ["N", 0.5, 0.8333, 0.3633], ["N", 0.5, 0.3333, 0.3633], ["N", 0.6667, 0.6667, 0.3633], ["N", 0.8333, 1.0, 0.3633], ["N", 0.6667, 0.1667, 0.3633], ["N", 0.8333, 0.5, 0.3633], ["N", 0.0, 0.8333, 0.3633], ["N", 1.0, 0.3333, 0.3633], ["H", 0.3333, 1.0, 0.3415], ["H", 0.1667, 0.1667, 0.3415], ["H", 0.3333, 0.5, 0.3415], ["H", 0.5, 0.8333, 0.3415], ["H", 0.6667, 0.6667, 0.3415], ["H", 0.6667, 0.1667, 0.3415], ["H", 0.8333, 0.5, 0.3415], ["H", 0.0, 0.8333, 0.3415], ["H", 1.0, 0.3333, 0.3415], ["Ga", 0.9951, 0.4948, 0.0018], ["Ga", 0.1641, 0.8279, 0.9982], ["Ga", 0.9973, 0.9943, 0.0005], ["Ga", 0.1667, 0.336, 0.0007], ["Ga", 0.3371, 0.6698, 0.9983], ["Ga", 0.3339, 0.1621, 0.998], ["Ga", 0.4959, 0.496, 0.9998], ["Ga", 0.6672, 0.8336, 0.0005], ["Ga", 0.5029, 0.0027, 0.0008], ["Ga", 0.6646, 0.3322, 0.0006], ["Ga", 0.832, 0.6618, 0.0015], ["Ga", 0.8358, 0.1677, 0.0014], ["N", 0.1672, 0.664, 0.0128], ["N", 0.3307, 0.9957, 0.0127], ["N", 0.1669, 0.1649, 0.012], ["N", 0.3331, 0.5023, 0.0136], ["N", 0.5019, 0.8348, 0.0135], ["N", 0.4961, 0.329, 0.0137], ["N", 0.6641, 0.6645, 0.0133], ["N", 0.8336, 0.9991, 0.014], ["N", 0.6688, 0.1679, 0.0144], ["N", 0.8292, 0.4967, 0.015], ["N", 0.0009, 0.8304, 0.014], ["N", 0.001, 0.3321, 0.0152], ["Ga", 0.1675, 0.6668, 0.0547], ["Ga", 0.3324, 0.9994, 0.0547], ["Ga", 0.1673, 0.1667, 0.0546], ["Ga", 0.3334, 0.5009, 0.0551], ["Ga", 0.5, 0.8333, 0.0552], ["Ga", 0.4992, 0.3326, 0.0551], ["Ga", 0.666, 0.6661, 0.0552], ["Ga", 0.8334, 0.9999, 0.0555], ["Ga", 0.667, 0.1672, 0.0556], ["Ga", 0.8324, 0.4993, 0.056], ["Ga", 0.0008, 0.833, 0.0554], ["Ga", 0.0003, 0.3333, 0.056], ["N", 0.0, 0.5, 0.0691], ["N", 0.1667, 0.8333, 0.0691], ["N", 0.0, 0.0, 0.0691], ["N", 0.1667, 0.3333, 0.0691], ["N", 0.3333, 0.6667, 0.0691], ["N", 0.3333, 0.1667, 0.0691], ["N", 0.5, 0.5, 0.0691], ["N", 0.6667, 0.8333, 0.0691], ["N", 0.5, 0.0, 0.0691], ["N", 0.6667, 0.3333, 0.0691], ["N", 0.8333, 0.6667, 0.0691], ["N", 0.8333, 0.1667, 0.0691], ["Ga", 0.0, 0.5, 0.1108], ["Ga", 0.1667, 0.8333, 0.1108], ["Ga", 0.0, 0.0, 0.1108], ["Ga", 0.1667, 0.3333, 0.1108], ["Ga", 0.3333, 0.6667, 0.1108], ["Ga", 0.3333, 0.1667, 0.1108], ["Ga", 0.5, 0.5, 0.1108], ["Ga", 0.6667, 0.8333, 0.1108], ["Ga", 0.5, 0.0, 0.1108], ["Ga", 0.6667, 0.3333, 0.1108], ["Ga", 0.8333, 0.6667, 0.1108], ["Ga", 0.8333, 0.1667, 0.1108], ["N", 0.1667, 0.6667, 0.1245], ["N", 0.3333, 1.0, 0.1245], ["N", 0.1667, 0.1667, 0.1245], ["N", 0.3333, 0.5, 0.1245], ["N", 0.5, 0.8333, 0.1245], ["N", 0.5, 0.3333, 0.1245], ["N", 0.6667, 0.6667, 0.1245], ["N", 0.8333, 1.0, 0.1245], ["N", 0.6667, 0.1667, 0.1245], ["N", 0.8333, 0.5, 0.1245], ["N", 0.0, 0.8333, 0.1245], ["N", 1.0, 0.3333, 0.1245], ["Ga", 0.1667, 0.6667, 0.1662], ["Ga", 0.3333, 1.0, 0.1662], ["Ga", 0.1667, 0.1667, 0.1662], ["Ga", 0.3333, 0.5, 0.1662], ["Ga", 0.5, 0.8333, 0.1662], ["Ga", 0.5, 0.3333, 0.1662], ["Ga", 0.6667, 0.6667, 0.1662], ["Ga", 0.8333, 1.0, 0.1662], ["Ga", 0.6667, 0.1667, 0.1662], ["Ga", 0.8333, 0.5, 0.1662], ["Ga", 0.0, 0.8333, 0.1662], ["Ga", 1.0, 0.3333, 0.1662], ["N", 0.0, 0.5, 0.1799], ["N", 0.1667, 0.8333, 0.1799], ["N", 0.0, 0.0, 0.1799], ["N", 0.1667, 0.3333, 0.1799], ["N", 0.3333, 0.6667, 0.1799], ["N", 0.3333, 0.1667, 0.1799], ["N", 0.5, 0.5, 0.1799], ["N", 0.6667, 0.8333, 0.1799], ["N", 0.5, 0.0, 0.1799], ["N", 0.6667, 0.3333, 0.1799], ["N", 0.8333, 0.6667, 0.1799], ["N", 0.8333, 0.1667, 0.1799], ["Ga", 0.0, 0.5, 0.2216], ["Ga", 0.1667, 0.8333, 0.2216], ["Ga", 0.0, 0.0, 0.2216], ["Ga", 0.1667, 0.3333, 0.2216], ["Ga", 0.3333, 0.6667, 0.2216], ["Ga", 0.3333, 0.1667, 0.2216], ["Ga", 0.5, 0.5, 0.2216], ["Ga", 0.6667, 0.8333, 0.2216], ["Ga", 0.5, 0.0, 0.2216], ["Ga", 0.6667, 0.3333, 0.2216], ["Ga", 0.8333, 0.6667, 0.2216], ["Ga", 0.8333, 0.1667, 0.2216], ["N", 0.1667, 0.6667, 0.2353], ["N", 0.3333, 1.0, 0.2353], ["N", 0.1667, 0.1667, 0.2353], ["N", 0.3333, 0.5, 0.2353], ["N", 0.5, 0.8333, 0.2353], ["N", 0.5, 0.3333, 0.2353], ["N", 0.6667, 0.6667, 0.2353], ["N", 0.8333, 1.0, 0.2353], ["N", 0.6667, 0.1667, 0.2353], ["N", 0.8333, 0.5, 0.2353], ["N", 0.0, 0.8333, 0.2353], ["N", 1.0, 0.3333, 0.2353], ["H", 0.3333, 1.0, 0.257], ["H", 0.1667, 0.1667, 0.257], ["H", 0.3333, 0.5, 0.257], ["H", 0.5, 0.8333, 0.257], ["H", 0.6667, 0.6667, 0.257], ["H", 0.6667, 0.1667, 0.257], ["H", 0.8333, 0.5, 0.257], ["H", 0.0, 0.8333, 0.257], ["H", 1.0, 0.3333, 0.257], ["O", 0.1806, 0.1721, 0.6894], ["O", 0.8907, 0.7771, 0.7905], ["O", 0.3362, 0.8272, 0.7837], ["O", 0.37, 0.6874, 0.9592], ["Ga", 0.4941, 0.3334, 0.9432], ["O", 0.8146, 0.1719, 0.6419], ["O", 0.7295, 0.8002, 0.7354], ["O", 0.2765, 0.4987, 0.8804], ["O", 0.9945, 0.0127, 0.7388], ["O", 0.9572, 0.4704, 0.9637], ["O", 0.3079, 0.1501, 0.7944], ["Y", 0.9674, 0.1192, 0.865], ["Ga", 0.9911, 0.3422, 0.9426], ["O", 0.3241, 0.3059, 0.9133], ["Ga", 0.422, 0.4879, 0.7341], ["O", 0.6448, 0.2301, 0.6859], ["Ga", 0.2958, 0.2719, 0.8212], ["Y", 0.6507, 0.6933, 0.6723], ["O", 0.3213, 0.867, 0.7267], ["Ga", 0.4212, 0.2602, 0.8874], ["O", 0.1593, 0.3369, 0.6356], ["Ga", 0.6784, 0.9841, 0.6575], ["O", 0.4503, 0.6352, 0.758], ["O", 0.5624, 0.6833, 0.855], ["Ga", 0.0863, 0.4317, 0.885], ["O", 0.1323, 0.3947, 0.685], ["O", 0.8002, 0.1791, 0.7976], ["O", 0.3115, 0.6397, 0.8197], ["O", 0.5826, 0.3951, 0.9073], ["O", 0.233, 0.3594, 0.7391], ["O", 0.5211, 0.398, 0.7435], ["O", 0.7093, 0.2909, 0.8515], ["O", 0.0238, 0.0283, 0.6382], ["O", 0.4366, 0.3066, 0.8491], ["O", 0.981, 0.9731, 0.9609], ["O", 0.8452, 0.7509, 0.9099], ["O", 0.6559, 0.8348, 0.6363], ["Ga", 0.5315, 0.8027, 0.937], ["Y", 0.0894, 0.9522, 0.8096], ["Y", 0.9975, 0.64, 0.9342], ["O", 0.0108, 0.5495, 0.8687], ["Y", 0.0405, 0.4254, 0.7279], ["O", 0.1208, 0.8071, 0.8967], ["O", 0.7502, 0.016, 0.8524], ["Ga", 0.3602, 0.839, 0.8225], ["O", 0.7352, 0.2067, 0.9095], ["O", 0.7134, 0.5566, 0.8457], ["O", 0.3741, 0.0293, 0.6804], ["Ga", 0.6212, 0.3752, 0.8346], ["Y", 0.3187, 0.5026, 0.9288], ["O", 0.0457, 0.8085, 0.694], ["O", 0.4116, 0.0946, 0.894], ["O", 0.1477, 0.3393, 0.9613], ["O", 0.6566, 0.3215, 0.6358], ["Y", 0.7012, 0.41, 0.7181], ["Ga", 0.1529, 0.7296, 0.8644], ["Ga", 0.3204, 0.9537, 0.7618], ["Ga", 0.3106, 0.5436, 0.7868], ["Ga", 0.8297, 0.8116, 0.9466], ["Ga", 0.6056, 0.8158, 0.7598], ["Ga", 0.9075, 0.6447, 0.6754], ["O", 0.839, 0.6637, 0.9623], ["O", 0.8125, 0.3508, 0.7463], ["O", 0.34, 0.7843, 0.8636], ["Ga", 0.1394, 0.512, 0.6572], ["O", 0.8861, 0.4693, 0.6865], ["O", 0.3563, 0.1902, 0.6392], ["O", 0.839, 0.1864, 0.9621], ["Ga", 0.5032, 0.1613, 0.6546], ["O", 0.8109, 0.9687, 0.683], ["O", 0.4644, 0.4627, 0.9615], ["O", 0.3008, 0.6366, 0.637], ["O", 0.6507, 0.8558, 0.7977], ["Ga", 0.9942, 0.8633, 0.8853], ["Ga", 0.4625, 0.2662, 0.7729], ["Ga", 0.7804, 0.3198, 0.7848], ["O", 0.4655, 0.1259, 0.7513], ["O", 0.1228, 0.1447, 0.8331], ["Ga", 0.6829, 0.0218, 0.8159], ["O", 0.3344, 0.1523, 0.9573], ["Y", 0.5326, 0.039, 0.7156], ["O", 0.5121, 0.5216, 0.6396], ["O", 0.9311, 0.8706, 0.8495], ["O", 0.189, 0.8449, 0.6368], ["O", 0.4658, 0.5345, 0.6965], ["Y", 0.167, 0.9931, 0.6646], ["O", 0.1068, 0.5191, 0.9208], ["O", 0.6861, 0.8398, 0.96], ["O", 0.8331, 0.6745, 0.6428], ["O", 0.0102, 0.6292, 0.7401], ["O", 0.5166, 0.0057, 0.829], ["O", 0.662, 0.9884, 0.7421], ["Y", 0.3479, 0.8233, 0.6625], ["Y", 0.132, 0.1549, 0.935], ["Y", 0.0909, 0.6586, 0.7861], ["O", 0.6367, 0.3098, 0.9612], ["Y", 0.5982, 0.0707, 0.8764], ["O", 0.9987, 0.3217, 0.8533], ["Ga", 0.8051, 0.3384, 0.657], ["O", 0.1785, 0.6483, 0.6871], ["O", 0.0591, 0.0377, 0.8973], ["Ga", 0.678, 0.1748, 0.9453], ["Y", 0.9196, 0.7899, 0.7441], ["O", 0.5211, 0.0181, 0.9616], ["O", 0.1513, 0.5162, 0.7685], ["O", 0.1344, 0.8842, 0.7673], ["O", 0.978, 0.4686, 0.6365], ["Ga", 0.1477, 0.7446, 0.7152], ["Ga", 0.8959, 0.4019, 0.8427], ["Y", 0.3418, 0.9535, 0.9301], ["Y", 0.9958, 0.1737, 0.6672], ["O", 0.5431, 0.8914, 0.6847], ["Ga", 0.3839, 0.6409, 0.8564], ["O", 0.1605, 0.812, 0.9586], ["O", 0.6216, 0.3377, 0.7958], ["Y", 0.6421, 0.5983, 0.8881], ["O", 0.1634, 0.8094, 0.8283], ["O", 0.5005, 0.9097, 0.9123], ["O", 0.7669, 0.62, 0.7011], ["O", 0.5248, 0.0154, 0.636], ["O", 0.3706, 0.427, 0.7998], ["O", 0.9489, 0.197, 0.7163], ["Ga", 0.1168, 0.1867, 0.7258], ["O", 0.9117, 0.4748, 0.8067], ["Ga", 0.8194, 0.9974, 0.7235], ["Y", 0.3323, 0.3777, 0.6652], ["Y", 0.7364, 0.7434, 0.824], ["O", 0.0321, 0.2633, 0.9096], ["O", 0.5278, 0.6605, 0.9158]]}, "definitions": "The barrier for holes is the channel's valence edge less the insulator's, and that for electrons is the insulator's conduction edge less the channel's. By our own rule, the glass's valence edge passes over one filled level for every 20 anions, which in oxides usually puts it 0.2 to 0.7 eV under the highest, and with nitrogen can put it further. Its conduction edge passes over up to as many empty levels that are spread over fewer than ten atoms.", "run_times": ["r²SCAN and HSE06 on the channel's crystal (4 atoms): 11 s on 16 vCPUs (Intel Xeon).", "melt, quench and vibrations of the glass with PET-MAD, 6 runs (110 atoms): 1,584 to 2,793 s each on 4 vCPUs (AMD EPYC).", "r²SCAN relaxation of the glass in the DFT code, 6 runs (110 atoms): 148 to 642 s each on 16 vCPUs (AMD EPYC).", "levels of the glass in the DFT code, once with HSE06 and twice with dielectric-dependent PBE0, 6 runs (110 atoms): 291 to 576 s each on 16 vCPUs (AMD EPYC).", "melt and quench of the insulator on the channel with PET-MAD, 10 runs (297 atoms): 1,192 to 2,265 s each on 16 vCPUs (AMD EPYC, Intel Xeon).", "r²SCAN relaxation of the stack in the DFT code, 10 runs (387 atoms): 355 to 868 s each on 16 vCPUs (AMD EPYC)."]}